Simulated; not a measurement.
{"step": "CH3NH2* → CH3* + NH2*", "face": "tetragonal MoSi₂(112)", "about": "Part of a network of reactions for the thermal atomic layer deposition of MoSi2 on itself. The slab was cut from the crystal at rev-vdW-DF2's lattice (a = 3.215, c = 7.867 Å), and is 8.3 Å thick, with its lowest 57% of atoms held and Si outermost. In rev-vdW-DF2 it had the lowest surface energy of 19 endings of 9 low-index faces that aren't polar, each in its smallest cell, at chemical potentials midway between those of the film's equilibria with its two neighbouring solids. In rev-vdW-DF2's tests of this slab with Cl, CO and an adatom, a finer k-mesh than the energies' moved an energy of adsorption by up to 0.02 eV (1.8%), a wider cell (where the site was the same) by 0.03 eV (2.3%), and more held layers by 0.09 eV (7.4%), where the percentages are of those energies' mean size. Its outer atoms shift off their symmetric places, in patterns that lie within 0.02 eV a cell of one another. The film is taken to be this form of the crystal, though it may grow in another, or be amorphous.", "method": "Plane-wave PAW DFT in our DFT code. rev-vdW-DF2 made the structures and vibrations, from starts that learned potentials proposed, and r²SCAN+rVV10, optB88-vdW and RPBE are single points on those structures. optB88-vdW is close kin to rev-vdW-DF2, so their agreement shows little, and RPBE has no dispersion, so it binds large fragments too weakly. A star marks what is adsorbed. Each fragment is alone in its cell on a clean face, where a film that grows is crowded and rough. Energies are electronic, with no zero-point energy unless they say so. The slab is Mo24Si60, with its lowest 48 atoms held, in a cell of 1.24 nm² by 25 Å, with a dipole correction. Its k-mesh is 2×2 shifted for structures and 3×3 for energies, which are extrapolated from a Gaussian smearing of 0.2 eV. Each energy had a search for lower electronic states. rev-vdW-DF2's also tested for a magnet, and the other methods have spin only where it found one. Wavenumbers are with the slab held still, so by the reduced mass the stretch of a bond to one of its atoms is too low, by up to about half where that atom is much the lighter. Reactants and products are each at their lowest found, and apart, from runs that aren't among those timed here. Free molecules and solids were relaxed in rev-vdW-DF2 too, in cells and meshes of their own, and each method has one cutoff for them and the slab. Atoms count as bonded within 1.22 times the sum of their covalent radii plus 0.1 Å, and hollows of different stacking aren't told apart.", "search": "The learned potential PET-MAD began 18 scans and 40 guesses with the bonds half made, and refined the lowest, which it also tried at 24 other places. Another learned potential climbed from 32 copies of the lowest tops. DFT tried 4 of the lowest paths, and a lower one may exist. Moves between sites and conformers are taken to be faster than the step. One calculator jumped between all these structures, which is the likely cause of any warning on its trajectory's energy.", "known_errors": ["Against 15 barriers of small molecules on Ru, Rh, Ir and NiAl, derived from measurements (three are those of functionals that match molecular beams, one of them RPBE), the mean absolute error was 0.41 eV (46% of the mean size) in rev-vdW-DF2, 0.50 (55%) in r²SCAN+rVV10, 0.35 (39%) in optB88-vdW and 0.16 (18%) in RPBE. On average rev-vdW-DF2 put the 7 from the gas 0.56 eV (77%) too low, the 5 splittings on the surface 0.29 eV (31%) too low and the 3 recombinations 0.28 eV (22%) too high. In rev-vdW-DF2, 29 differences between them of over 0.2 eV (0.87 on average) were 58% off, and 86% had the right sign. So rev-vdW-DF2 missed our pass mark (0.2 eV and 25%, with differences under 50% off and 85% right in sign). RPBE met it. Trends between faces are barely tested. No measured case had a halogen, a precursor or a large ligand, or was on Mo or a silicide.", "A random 162 steps were searched again on PET-MAD alone, about three times as hard and from another seed. In rev-vdW-DF2 its top was over 0.1 eV lower (about 14% of a typical barrier) in 24, and that much higher in 11. Only 10 of the lower ones were converged saddles that lead to the products, and those were at most 0.5 eV lower.", "As a test of the program alone, VASP made r²SCAN+rVV10 single points on the same structures for 1099 steps of smaller fragments without spin. Its barriers differed from our DFT code's by a mean 0.004 eV (0.6% of their mean size), and by at most 0.03."], "outcome": "The top is a saddle that was converged on DFT's forces, with a negative curvature along its mode. DFT relaxations from its two sides gave the structures before and after it. Those could stop at 0.05 eV/Å, so either may be a shelf and no true minimum.", "top_above_the_reactants_eV": {"rev-vdW-DF2": 1.65, "r²SCAN+rVV10": 1.82, "optB88-vdW": 1.6, "RPBE": 1.73, "range": "0.22 eV, 13% of their mean size (0.22 eV without RPBE)"}, "top_above_the_free_molecule_eV": {"rev-vdW-DF2": 0.4, "r²SCAN+rVV10": 0.42, "optB88-vdW": 0.35, "RPBE": 1.0, "range": "0.65 eV, 120% of their mean size (0.07 eV without RPBE)", "signs": "agree"}, "reaction_energy_eV": {"rev-vdW-DF2": -1.17, "r²SCAN+rVV10": -1.3, "optB88-vdW": -1.24, "RPBE": -1.25, "range": "0.13 eV, 10% of their mean size (0.13 eV without RPBE)", "signs": "agree"}, "rates": {"about": "By transition-state theory, at kT/h over the highest in free energy of the top and the two sides, with no tunnelling, diffusion or count of equivalent paths. Where two fragments meet, a constant is per site, and is to be multiplied by both coverages. The adsorbate's atoms vibrate harmonically on a rigid slab, with imaginary modes and those under 50 cm⁻¹ raised to that, which understates the entropy of what is loosely bound.", "°C": [200, 300, 400], "forward": {"rev-vdW-DF2_zero_point_change_to_the_top_eV": -0.16, "rev-vdW-DF2_prefactor_over_the_top_at_300_°C_per_s": "2.4e+12", "log10_rate_constant_per_s": {"rev-vdW-DF2": [-3.7, -0.8, 1.3], "r²SCAN+rVV10": [-5.5, -2.3, 0.0], "optB88-vdW": [-3.1, -0.3, 1.7], "RPBE": [-4.5, -1.4, 0.7], "range": [2.4, 2.0, 1.7], "range_without_RPBE": [2.4, 2.0, 1.7]}}, "backward": {"rev-vdW-DF2_zero_point_change_to_the_top_eV": 0.01, "rev-vdW-DF2_prefactor_over_the_top_at_300_°C_per_s": "1.0e+12", "log10_rate_constant_per_s": {"rev-vdW-DF2": [-18.1, -12.9, -9.2], "r²SCAN+rVV10": [-21.3, -15.5, -11.5], "optB88-vdW": [-18.3, -13.0, -9.3], "RPBE": [-19.8, -14.2, -10.4], "range": [3.2, 2.6, 2.3], "range_without_RPBE": [3.2, 2.6, 2.3]}}, "from_the_gas": {"about": "Of an ideal gas that is trapped at every collision, and then either leaves or takes this step, on 15 sites a nm².", "collisions_per_site_and_s_at_10_Pa": [14000.0, 13000.0, 12000.0], "log10_chance_per_collision": {"rev-vdW-DF2": [-7.9, -7.1, -6.5], "r²SCAN+rVV10": [-8.1, -7.3, -6.7], "optB88-vdW": [-7.4, -6.7, -6.2], "RPBE": [-14.3, -12.4, -11.0], "range": [6.9, 5.7, 4.8], "range_without_RPBE": [0.7, 0.6, 0.5]}}}, "in_rev-vdW-DF2": {"apart": {"CH3NH2*": "N to 1 Si", "CH3*": "C to 1 Si", "NH2*": "N to 1 Si"}, "along_the_path": {"before": {"eV_against_the_top_on_the_structures_mesh": -1.63, "parting_C1–N5_Å": 1.49, "bonded": "N to 1 Si"}, "top": {"eV_against_the_top_on_the_structures_mesh": 0.0, "parting_C1–N5_Å": 2.2, "bonded": "N to 1 Si"}, "after": {"eV_against_the_top_on_the_structures_mesh": -2.75, "parting_C1–N5_Å": 4.39, "bonded": "C to 1 Si; N to 1 Si"}}, "at_the_top": {"bonds_to_the_slab_Å": {"N5–Si(s)": [1.82]}, "own_bonds_Å": {"C1–H2": 1.08, "C1–H3": 1.09, "C1–H4": 1.08, "N5–H6": 1.02, "N5–H7": 1.02}, "bader_charge_e": -0.43, "bader_charges_e": {"C1": -0.07, "H2": 0.06, "H3": 0.05, "H4": 0.08, "N5": -1.3, "H6": 0.37, "H7": 0.38}, "work_function_eV": {"clean": 4.58, "with_it": 3.92}, "largest_move_of_a_slab_atom_Å": 0.16, "wavenumbers_cm-1": "481i 110 145 166 211 320 480 495 639 711 793 817 852 1323 1373 1496 3004 3168 3231 3353 3458", "structure_Å": "C1 0.00 0.00 2.19; H2 -0.82 -0.68 2.00; H3 0.13 0.38 3.20; H4 0.55 0.47 1.39; N5 1.38 -1.70 1.91; H6 0.94 -2.47 2.43; H7 2.23 -1.39 2.39; Si(s) 1.56 -1.92 0.11"}}, "notes": ["No barrier was sought between the gas and its adsorbed state."], "run_times": ["a search for a fragment's poses with the learned potential PET-MAD (91 atoms): 268 s on 16 vCPUs (AMD EPYC).", "a search for a step's saddles with the learned potential PET-MAD (91 atoms): 1,332 s on 16 vCPUs (AMD EPYC).", "rev-vdW-DF2 search for a saddle and its ends in our DFT code, with the learned potential PET-MAD choosing the steps, 2 runs (91 atoms): 543 to 944 s each on 16 vCPUs (AMD EPYC).", "rev-vdW-DF2 relaxation of a slab in our DFT code (84 atoms): 23 s on 16 vCPUs (AMD EPYC).", "rev-vdW-DF2 single point on a slab in our DFT code, with a search for lower electronic states, 3 runs (84 to 91 atoms): 16 to 319 s each on 16 vCPUs (AMD EPYC).", "r²SCAN+rVV10 single point on a slab in our DFT code, with a search for lower electronic states, 2 runs (84 to 91 atoms): 92 to 147 s each on 16 vCPUs (AMD EPYC).", "optB88-vdW single point on a slab in our DFT code, with a search for lower electronic states, 2 runs (84 to 91 atoms): 29 to 62 s each on 16 vCPUs (AMD EPYC).", "RPBE single point on a slab in our DFT code, with a search for lower electronic states, 2 runs (84 to 91 atoms): 41 to 49 s each on 16 vCPUs (AMD EPYC).", "searches for saddles and their ends with a learned potential, and not DFT (91 atoms): 48 s on one shared H100.", "rev-vdW-DF2 force constants of an adsorbate by finite differences in our DFT code, 2 runs (91 atoms): 317 to 366 s each on 16 vCPUs (AMD EPYC)."]}